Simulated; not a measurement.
{"title": "HF breaking the Si–N back bond of (*N)₂Si(OH)₂, on β-Si₃N₄(0001) with 6.0 NH₂ and 6.0 NH per nm² (after 1 H₂O)", "sort": "cleavage of a back bond", "process": "chemical etching, by neutral molecules or atoms in a vacuum, with no ions, light or solvent", "equation": "(*N)₂Si(OH)₂ + HF(g) → (*N)SiF(OH)₂ + *NH", "notation": "A star marks an atom that is bound to the rest of the solid, a dot a dangling bond, and (g) one molecule or atom in the gas.", "surface": "β-Si₃N₄(0001) with 6.0 NH₂ and 6.0 NH per nm². On the reacting Si atom, OH took the place of NH₂. The surface had already been through (*N)₂(*NH)Si(OH) + H₂O(g) → (*N)₂Si(OH)₂···*NH₂. Each earlier step gave the lowest such product that a search found, whatever its barrier. The reacting atom also has a dative bond to *NH₂, which the step's equation leaves out.", "molecules": ["HF, hydrogen fluoride"], "series": [{"series": "A molecule breaks one of a surface atom's bonds (the proton's relay: none; the surface: β-Si₃N₄(0001) with 6.0 NH₂ and 6.0 NH per nm²; the site: 1; the bond: to *N (a back bond); the atom's end groups: (OH)₂; the atom's bonds to the solid: 2; the earlier steps: 1 × H₂O)", "what_changes": "the etchant", "here": "HF"}, {"series": "A molecule breaks one of a surface atom's bonds (the etchant: HF; the proton's relay: none; the atom's end groups: (OH)₂; the atom's bonds to the solid: 2; the earlier steps: 1 × H₂O; the kind of bond: one to the solid)", "what_changes": "the surface and its site, and where an atom has unlike bonds the one that breaks", "here": "β-Si₃N₄(0001) with 6.0 NH₂ and 6.0 NH per nm²; site 1; (*N)₂Si(OH)₂; bond to *N (a back bond)"}, {"series": "A molecule breaks one of a surface atom's bonds (the etchant: HF; the proton's relay: none; the surface: β-Si₃N₄(0001) with 6.0 NH₂ and 6.0 NH per nm²; the site: 1; the atom's end groups at first: (OH); the kind of bond: one to the solid; the earlier steps' gas: H₂O)", "what_changes": "the number of earlier steps on that atom, and where an atom has unlike bonds the one that breaks", "here": "1, (*N)₂Si(OH)₂, bond to *N (a back bond)"}], "method": {"slab": "The slab was cut from the bulk crystal, with five atomic planes. Its lowest layers are held at the bulk's places, and their cut bonds are capped with H. Its top was annealed with the learned potential PET-MAD-S 1.6, and r²SCAN+rVV10 then chose among several forms. For this record DFT relaxed all but the 60 held atoms of the slab's 161 (Si₄₅N₆₈H₄₆O₂), in a periodic cell of 13.16 by 13.16 Å at 120° (1.50 nm²) that is 25 Å high. The cell's sides and the held atoms' places were set beforehand, with our DFT code, another plane-wave PAW code.", "dft": "Plane-wave PAW DFT in VASP 6.6.1, with a cutoff of 500 eV, the Γ point alone, Gaussian smearing of 0.01 eV and a dipole correction. Each gas is one molecule in a box, at the same cutoff. The PAW datasets are VASP's F_GW_new, H_GW, N_GW_new, O_GW_new and Si, whose projectors are applied in real space on slabs. Structures were converged on r²SCAN+rVV10's own forces, to 0.03 eV/Å unless a doubt says otherwise, by our optimiser, in which a learned potential only chooses the next point. A few later relaxations took BFGS steps instead. Each energy is then a single point from a fresh start, with its total moment held at a whole number. Where a closed shell on a slab had orbitals that polarise easily, or a narrow gap, a start with opposed moments was tried too, and a triplet if that won, if the gap was narrow or, in r²SCAN+rVV10, if one atom had filled and empty levels close together. A molecule with a small gap was tried at other total moments. Other methods began from r²SCAN+rVV10's moments, and on a slab kept an open shell's total. The lowest state is given, and that search can miss a lower one. The values in HSE06-D3(BJ), rev-vdW-DF2 and RPBE are such single points on r²SCAN+rVV10's structures, and not those methods' own minima or saddles. RPBE has no dispersion term, so can put a state that dispersion binds, as it does a large adsorbed molecule, far too high. Short launches in RPBE start each run, seed its spins, and print the charges of r²SCAN+rVV10's orbitals, which they then hold still. Their energies and forces, of which VASP can warn, aren't used. HSE06's exact exchange is on VASP's coarser grid (PRECFOCK = Fast), which by an estimate puts about 1% of such cases off by 0.02 to 0.05 eV, or over 10% of a small value.", "search": "Paths were searched with the potential PET-MAD (PET-MAD-S 1.6, learned from r²SCAN without spin), with D3(BJ) added. From 2 choices of reacting atoms it relaxed 207 poses with the bonds half made, tried to climb from 19 of them to saddles, and drove the bonds from 16 other starts, and found 13 paths, repeats included. 5 of the lowest paths were then tried in DFT. The record gives one that runs downhill from the gas if there is one, and otherwise the lowest, preferring those without side reactions. Each saddle has a negative curvature in DFT, and was followed down on both sides. A lower path, or another reaction altogether, may exist. Any barrier between the gas and the path's start wasn't searched for in DFT. Beside those counts, a second search from 30 new starts, with another learned potential, offered DFT two further paths. The path that is given came from it. The lowest product was also sought by a second search, from new starts. Adsorbed forms were then sought again, by 228 relaxations on PET-MAD, this time also keeping those in which a proton passes to a base. Some began on the nearby NH₂ groups, which was only tried for hydrogen halides. DFT relaxed 1 of the new forms.", "clusters": "A value “on a cluster” is the slab's in HSE06-D3(BJ), plus the named method's less HSE06-D3(BJ)'s on H15FN4O2Si4, which is cut from each structure around the reacting atoms, with H on its 10 cut bonds. A gas is its own cluster. Those runs are PySCF's, all-electron and scalar-relativistic (X2C), with density fitting and no counterpoise correction. The functionals are in x2c-TZVPPall with added diffuse functions, and the VV10 and rVV10 terms are evaluated on densities that were converged without them. CCSD(T) is on restricted Hartree–Fock orbitals in x2c-TZVPPall, with a frozen core, and without the empty natural orbitals that MP2 and HSE06 hardly fill. MP2 adds those orbitals and the step to x2c-QZVPPall with diffuse functions, without extrapolating. Whatever the cluster leaves out, such as most of a molecule's binding by dispersion, stays the hybrid's. As a test of the cut, the change from r²SCAN+rVV10 to HSE06-D3(BJ) in the barrier differs by 0.04 eV between cluster and slab, or 3% of that value. In six steps of deposition, ωB97M-V's values on a cluster lay a mean 0.07 eV (6%) from its values on the whole slab in our DFT code, mostly binding more, and 0.19 eV (25%) for one adsorption.", "zero_point_terms": "They are harmonic, from the vibrations of 14 atoms at and around the reacting bonds, with all the others held. DFT's are from central differences of 0.03 Å, which soften the turning of an X–H, so that a free H₂'s or HF's reads up to about 200i cm⁻¹. "}, "known_errors": ["Where 17 saddles from the same search were set against experiments, mostly for small molecules on silicon and metals, r²SCAN+rVV10's energy from the gas was off by 0.38 eV on average (70% of their mean size), and too low in 16. Against seven measured activation energies of eliminations from silanes, halodisilanes and germanes in the gas, r²SCAN+rVV10 with zero-point terms was off by 0.18 eV on average (8%), and missed our mark on the changes between like reactions (0.28 eV off, or about 100% of their mean size). On those molecules ωB97M-V (7%) and CCSD(T) (5%) met our marks. The highest step of one atom's removal didn't predict the measured activation energies of eight whole etches of Si and SiO₂, and missed our mark. Three of those, all by halogens or their atoms, had a stage for which no path to a stable product was found, and the other five were off by 0.8 eV on average (about 80%). These checks, and any counts of repeated searches, are from calculations in our DFT code, another code. The quickest 26 of 28 steps that were searched afresh in both codes had the same sort of outcome, though in one a search found only a part of the path. Their r²SCAN+rVV10 barriers and other energies differed by a mean 0.018 eV (under 2%), and by at most 0.05 eV but for two reaction energies (0.13 and 0.28 eV), whose searches probably found different products. The other 2 weren't compared.", "In a random 44 steps with a whole barrier, a harder search from another seed moved that by a mean 0.04 eV (3%), and lowered no highest saddle by over 0.05 eV, but in two it found only a barrier 0.3 or 0.5 eV (5 or 48%) higher. Of eight with a partial or stray path, it lowered one by 1.05 eV (75% of those barriers' mean). Of 11 with no barrier, it gave a saddle in one. ", "Energies are electronic ones, extrapolated to no smearing, with no zero-point, thermal or entropy terms and no spin–orbit coupling. They hold for this slab and coverage, and the slab's size wasn't varied for this case.", "A lower adsorbed form may still lie nearby. ", "A surface that earlier steps prepared may not be in its lowest form. "], "doubts": ["The crystal's own narrow channels run straight through the slab, to its held back.", "Some of these results are doubtful; see the notes after them."], "reacting_bonds": {"mechanism_searched": "The reacting Si atom gains F, and the N atom from which it parts gains H.", "site_and_mechanism": "directly", "bonds_to_form": ["Si85–F162", "N79–H163"], "bonds_to_break": ["F162–H163", "Si85–N79"]}, "outcome": "One saddle was found on the path. The last earlier step costs about 1 eV or more in r²SCAN+rVV10, and the values here include the relief of any strain that it left.", "values": [{"quantity": "barrier", "definition": "The energy of the saddle less that of the adsorbed complex. The path itself starts 1.22 eV above the latter, and no barrier between those two was calculated.", "eV": {"r²SCAN+rVV10": 1.23, "CCSD(T) on a cluster": 1.43, "HSE06-D3(BJ)": 1.41, "rev-vdW-DF2": 1.29, "RPBE": 1.59, "ωB97M-V on a cluster": 1.37}, "agreement": "The slab's 3 methods with dispersion span 0.18 eV, or 15% of r²SCAN+rVV10's value.", "zero_point_term_to_add_eV": {"r²SCAN+rVV10": -0.09}}, {"quantity": "saddle's energy from the gas", "definition": "The energy of the saddle less that of the reactants apart. It's negative where the saddle lies below the gas's level.", "eV": {"r²SCAN+rVV10": 0.38, "CCSD(T) on a cluster": 0.71, "HSE06-D3(BJ)": 0.61, "rev-vdW-DF2": 0.48, "RPBE": 1.05, "ωB97M-V on a cluster": 0.61}, "agreement": "The slab's 3 methods with dispersion agree on the sign, and span 0.23 eV, or 61% of r²SCAN+rVV10's value. RPBE, without dispersion, has the same sign as r²SCAN+rVV10.", "zero_point_term_to_add_eV": {"r²SCAN+rVV10": -0.01}}, {"quantity": "reverse barrier", "definition": "The energy of the saddle less that of the path's end.", "eV": {"r²SCAN+rVV10": 2.36, "CCSD(T) on a cluster": 2.5, "HSE06-D3(BJ)": 2.34, "rev-vdW-DF2": 2.2, "RPBE": 2.95, "ωB97M-V on a cluster": 2.43}, "agreement": "The slab's 3 methods with dispersion span 0.16 eV, or 7% of r²SCAN+rVV10's value.", "zero_point_term_to_add_eV": {"r²SCAN+rVV10": -0.07}}, {"quantity": "adsorption energy", "definition": "The energy of the adsorbed complex less that of the reactants apart. It's negative where the gas binds, before it reacts. Only places near the reacting sites were searched.", "eV": {"r²SCAN+rVV10": -0.86, "CCSD(T) on a cluster": -0.72, "HSE06-D3(BJ)": -0.8, "rev-vdW-DF2": -0.81, "RPBE": -0.54, "ωB97M-V on a cluster": -0.76}, "agreement": "The slab's 3 methods with dispersion agree on the sign, and span 0.06 eV, or 7% of r²SCAN+rVV10's value. RPBE, without dispersion, has the same sign as r²SCAN+rVV10.", "zero_point_term_to_add_eV": {"r²SCAN+rVV10": 0.08}}, {"quantity": "reaction energy", "definition": "The energy of the path's end less that of the reactants apart. It's negative where the step releases energy. The product is the minimum in which this path ends, and may not be the lowest.", "eV": {"r²SCAN+rVV10": -1.98, "CCSD(T) on a cluster": -1.79, "HSE06-D3(BJ)": -1.72, "rev-vdW-DF2": -1.73, "RPBE": -1.91, "ωB97M-V on a cluster": -1.82}, "agreement": "The slab's 3 methods with dispersion agree on the sign, and span 0.26 eV, or 13% of r²SCAN+rVV10's value. RPBE, without dispersion, has the same sign as r²SCAN+rVV10.", "zero_point_term_to_add_eV": {"r²SCAN+rVV10": 0.05}}, {"quantity": "reaction energy to the lowest product found", "definition": "The same equation's energy, to the lowest product found, which was built from another form of it by exchanging the places of unlike groups on one or two atoms, and relaxed by DFT. No path to that product was calculated. This case's series take this value. Its route or site: directly. In it N79 is bonded to H163, Si43 and Si67; Si85 is bonded to F162, O159, O157 and N94; F162 is bonded to Si85; H163 is bonded to N79. The lowest product also has Si85–N99 parted, which its energy includes.", "eV": {"r²SCAN+rVV10": -2.2, "HSE06-D3(BJ)": -1.95, "rev-vdW-DF2": -1.96, "RPBE": -2.03}, "agreement": "The slab's 3 methods with dispersion agree on the sign, and span 0.25 eV, or 11% of r²SCAN+rVV10's value. RPBE, without dispersion, has the same sign as r²SCAN+rVV10."}], "rate_constants": {"about": "log₁₀ of rates in s⁻¹ over one saddle at one site, by harmonic transition-state theory. Each takes its method's energies, and r²SCAN+rVV10's quantum vibrations of the atoms that the zero-point terms cover, with those under 50 cm⁻¹ raised to that. The spread is that of the methods with dispersion. It isn't the whole error, since tunnelling, other paths, anharmonic motion and the other atoms' entropy are left out. None is given where a barrier is too low for the theory, or from a molecule that the method binds by under 3kT. They haven't been checked against measurements, and aren't rates of growth or etching.", "tables": [{"of": "From the gas over the saddle. It's for a free site and an ideal gas at 1 Torr, and holds while adsorbed molecules mostly desorb again. None is given where they would mostly fill the site.", "rates": [{"celsius": 250, "log10_per_second": {"r²SCAN+rVV10": -0.8, "CCSD(T) on a cluster": -4.1, "HSE06-D3(BJ)": -3.1, "rev-vdW-DF2": -1.8, "RPBE": -7.3, "ωB97M-V on a cluster": -3.1}, "spread_in_decades": 3.3}, {"celsius": 600, "log10_per_second": {"r²SCAN+rVV10": 0.6, "CCSD(T) on a cluster": -1.3, "HSE06-D3(BJ)": -0.8, "rev-vdW-DF2": 0.0, "RPBE": -3.3, "ωB97M-V on a cluster": -0.7}, "spread_in_decades": 1.9}]}, {"of": "From the adsorbed complex over the saddle. The molecule can desorb instead, so this doesn't rank gases by how readily they react.", "rates": [{"celsius": 25, "log10_per_second": {"r²SCAN+rVV10": -7.1, "CCSD(T) on a cluster": -10.4, "HSE06-D3(BJ)": -10.1, "rev-vdW-DF2": -8.0, "RPBE": -13.1, "ωB97M-V on a cluster": -9.4}, "spread_in_decades": 3.3}, {"celsius": 250, "log10_per_second": {"r²SCAN+rVV10": 1.4, "CCSD(T) on a cluster": -0.5, "HSE06-D3(BJ)": -0.4, "rev-vdW-DF2": 0.8, "RPBE": -2.1, "ωB97M-V on a cluster": 0.1}, "spread_in_decades": 1.9}, {"celsius": 600, "log10_per_second": {"r²SCAN+rVV10": 5.9, "CCSD(T) on a cluster": 4.8, "HSE06-D3(BJ)": 4.9, "rev-vdW-DF2": 5.6, "RPBE": 3.9, "ωB97M-V on a cluster": 5.1}, "spread_in_decades": 1.1}]}, {"of": "Backwards from the path's end over the saddle.", "rates": [{"celsius": 25, "log10_per_second": {"r²SCAN+rVV10": -27.0, "CCSD(T) on a cluster": -29.4, "HSE06-D3(BJ)": -26.6, "rev-vdW-DF2": -24.4, "RPBE": -37.1, "ωB97M-V on a cluster": -28.2}, "spread_in_decades": 5.0}, {"celsius": 250, "log10_per_second": {"r²SCAN+rVV10": -10.4, "CCSD(T) on a cluster": -11.8, "HSE06-D3(BJ)": -10.3, "rev-vdW-DF2": -9.0, "RPBE": -16.2, "ωB97M-V on a cluster": -11.2}, "spread_in_decades": 2.8}, {"celsius": 600, "log10_per_second": {"r²SCAN+rVV10": -1.7, "CCSD(T) on a cluster": -2.5, "HSE06-D3(BJ)": -1.6, "rev-vdW-DF2": -0.8, "RPBE": -5.1, "ωB97M-V on a cluster": -2.1}, "spread_in_decades": 1.7}]}]}, "states": {"about": "All of these are r²SCAN+rVV10's, unless a key names another method. An atom's number is its place in the cell, and a bonded neighbour is any atom within about 1.3 times the sum of the covalent radii, which at a saddle can be a mere contact. Energies count from the surface before the step, with any arriving gas far away. An imaginary wavenumber is from DFT's curvature along a direction that the optimiser's model gave, so its size is roughly a lower limit. Stiff vibrations are the harmonic ones above 1300 cm⁻¹, of the atoms around the reacting bonds alone. A slab's gap and edges are those of the whole thin slab at its k-points, surface states and underside included, so they aren't the material's own. Where a molecule has no bound empty level, its LUMO is a state of its box. The dipole is the whole cell's, and is positive where its positive end is on top. Bader's charges are from VASP's smooth valence density, in basins that critic2 found, and in tests lay up to 0.23 e from those of our DFT code (about 6% of Si's, and 10% of H's). ", "in_order": [{"state": "the surface before the step", "is": "a minimum", "lengths_Å": {"Si85–N79": 1.8}, "stiff_vibrations_per_cm": [1644, 3167, 3190, 3443, 3808], "bonded_neighbours_Å": {"N79": "Si67 1.72, Si43 1.74, Si85 1.80", "Si85": "O157 1.73, O159 1.76, N79 1.80, N94 1.83, N99 1.89"}, "bader_charges_e": {"N79": -2.31, "Si85": 3.14}, "gap_eV": {"r²SCAN+rVV10": 3.82, "HSE06-D3(BJ)": 4.31}, "band_edges_from_the_vacuum_eV": {"r²SCAN+rVV10": {"highest_filled": -4.41, "lowest_empty": -0.59}, "HSE06-D3(BJ)": {"highest_filled": -5.0, "lowest_empty": -0.69}}, "dipole_e_Å": 0.6}, {"state": "the arriving gas", "is": "a molecule of HF", "lengths_Å": {"F162–H163": 0.92}, "stiff_vibrations_per_cm": [4055], "bonded_neighbours_Å": {"F162": "H163 0.92", "H163": "F162 0.92"}, "bader_charges_e": {"F162": -0.77, "H163": 0.77}, "homo_lumo_gap_eV": {"r²SCAN+rVV10": 9.72, "HSE06-D3(BJ)": 10.73}}, {"state": "the adsorbed complex", "is": "a minimum off the path, the lowest that was found with the gas whole, which may lie at another site", "energy_eV": -0.86, "lengths_Å": {"F162–H163": 0.98, "H163–O157": 1.5, "F162–H143": 2.11}, "stiff_vibrations_per_cm": [1647, 2803, 3105, 3138, 3375, 3751], "bonded_neighbours_Å": {"H143": "N139 1.01", "O157": "H158 0.96, Si85 1.78", "F162": "H163 0.98", "H163": "F162 0.98"}, "bader_charges_e": {"H143": 0.47, "O157": -1.42, "F162": -0.81, "H163": 0.74, "sum over the atoms from the gas": -0.07}, "gap_eV": {"r²SCAN+rVV10": 4.0, "HSE06-D3(BJ)": 4.52}, "dipole_e_Å": 0.25}, {"state": "the path's start", "is": "a minimum", "energy_eV": 0.36, "lengths_Å": {"Si85–F162": 2.59, "N79–H163": 1.56, "F162–H163": 1.01, "Si85–N79": 2.0}}, {"state": "the saddle", "is": "a saddle", "energy_eV": 0.38, "lengths_Å": {"Si85–F162": 2.53, "N79–H163": 1.33, "F162–H163": 1.14, "Si85–N79": 2.06}, "angles_deg": {"H163–F162–Si85": 60, "N79–Si85–F162": 62, "F162–H163–N79": 157, "Si85–N79–H163": 78}, "imaginary_wavenumber_per_cm": 402, "stiff_vibrations_per_cm": [1366, 1465, 1629, 3086, 3239, 3777, 3790], "bonded_neighbours_Å": {"N79": "H163 1.33, Si67 1.77, Si43 1.78, Si85 2.06", "Si85": "O157 1.69, O159 1.74, N94 1.74, N99 1.89, N79 2.06", "F162": "H163 1.14", "H163": "F162 1.14, N79 1.33"}, "bader_charges_e": {"N79": -2.17, "Si85": 3.13, "F162": -0.79, "H163": 0.61, "sum over the atoms from the gas": -0.19}, "gap_eV": {"r²SCAN+rVV10": 3.83, "HSE06-D3(BJ)": 4.33}, "dipole_e_Å": 0.57}, {"state": "the path's end", "is": "a minimum", "energy_eV": -1.98, "lengths_Å": {"Si85–F162": 1.61, "N79–H163": 1.01, "F162–H163": 2.36, "Si85–N79": 3.81}, "stiff_vibrations_per_cm": [1560, 2965, 3488, 3507, 3592, 3830], "bonded_neighbours_Å": {"N79": "H163 1.01, Si43 1.69, Si67 1.70", "Si85": "F162 1.61, O159 1.62, O157 1.65, N94 1.71", "F162": "Si85 1.61", "H163": "N79 1.01"}, "bader_charges_e": {"N79": -2.02, "Si85": 3.19, "F162": -0.87, "H163": 0.47, "sum over the atoms from the gas": -0.4}, "gap_eV": {"r²SCAN+rVV10": 3.84, "HSE06-D3(BJ)": 4.29}, "dipole_e_Å": 0.57, "other_bonds_since_the_reactants": "Si85–N99 parted"}]}, "structures": {"about": "Positions in Å of the reacting groups and the atoms that hold them, with the vacuum along +z. The minima and saddles are r²SCAN+rVV10's. The slab is periodic in its plane, so two bonded atoms may be printed a cell apart.", "the path's start": "Si43 1.50 2.17 10.16; Si67 2.69 -0.20 11.58; N79 1.80 1.31 11.68; Si85 1.54 2.21 13.45; N94 2.20 3.80 13.18; N99 -0.26 2.57 12.97; O157 2.70 1.16 14.10; O159 0.92 2.27 15.09; F162 0.05 0.13 13.06; H163 0.64 0.47 12.31", "the saddle": "Si43 1.50 2.18 10.16; Si67 2.70 -0.21 11.58; N79 1.78 1.30 11.67; Si85 1.51 2.22 13.50; N94 2.19 3.79 13.19; N99 -0.27 2.59 12.98; O157 2.66 1.16 14.12; O159 0.89 2.30 15.13; F162 0.08 0.19 12.98; H163 0.76 0.62 12.18", "the path's end": "Si43 1.50 2.21 10.09; Si67 2.68 -0.22 11.55; N79 2.00 1.33 11.45; Si85 1.92 2.92 14.92; N94 2.27 3.93 13.59; N99 -0.19 2.42 12.93; O157 3.14 3.09 16.02; O159 0.49 3.10 15.65; F162 2.02 1.36 14.53; H163 2.16 1.94 12.24"}, "notes_on_the_results": {"doubts": ["The path's start lies 1.22 eV above the adsorbed complex. No path up to it was converged, so a higher saddle may lie there.", "By the path's end, Si85–N99 parted too. The equation doesn't show that, and the energies include it.", "DFT also followed a path whose top lies 0.77 eV lower. It was passed over for a side reaction or for its product, so there may be an easier way."]}, "run_times": ["relaxations with the learned potential PET-MAD and D3(BJ), 2 runs (158 to 161 atoms): 111 to 1,017 s each on 8 vCPUs (AMD EPYC).", "search for the lowest product with the learned potential PET-MAD and D3(BJ), 4 runs (161 to 163 atoms): 556 to 1,023 s each on 16 vCPUs (AMD EPYC).", "search for the step's paths with the learned potential PET-MAD and D3(BJ) (163 atoms): 8,788 s on 16 vCPUs (AMD EPYC).", "starts for a second search with the learned potential PET-MAD and D3(BJ) (163 atoms): 548 s on 8 vCPUs (AMD EPYC).", "searches for saddles and their ends with a learned potential, and not DFT (163 atoms): 207 s on one shared H100.", "single points on a second search's paths with the learned potential PET-MAD and D3(BJ) (163 atoms): 228 s on 4 vCPUs (AMD EPYC).", "first guesses at the step's saddles with the learned potential PET-MAD and D3(BJ) (163 atoms): 410 s on 16 vCPUs (AMD EPYC).", "relaxations with a learned potential, and not DFT (163 atoms): 74 s on one shared H100.", "checks of the proposed structures with the learned potential PET-MAD and D3(BJ) (163 atoms): 28 s on 8 vCPUs (Intel Xeon).", "search for adsorbed complexes with the learned potential PET-MAD and D3(BJ), 2 runs (163 atoms): 919 to 952 s each on 16 vCPUs (AMD EPYC).", "single points of a molecule or a capped cluster in HSE06-D3(BJ), ωB97M-V, r²SCAN+rVV10, in a triple-zeta basis, in PySCF, 2 runs (2 to 24 atoms): 10 to 152 s each on 8 vCPUs (AMD EPYC).", "CCSD(T) of a molecule or a capped cluster in a triple-zeta basis, with MP2 in a quadruple-zeta one, in PySCF, 2 runs (24 to 26 atoms): 1,344 to 3,870 s each on 16 vCPUs (AMD EPYC, Intel Xeon).", "CCSD(T) of a molecule or a capped cluster in a triple-zeta basis, with MP2 in a quadruple-zeta one, in PySCF (2 atoms): 10 s on 8 vCPUs (AMD EPYC).", "single points of a molecule or a capped cluster in HSE06-D3(BJ), ωB97M-V, r²SCAN+rVV10, in a triple-zeta basis, in PySCF, 3 runs (26 atoms): 185 to 206 s each on 16 vCPUs (AMD EPYC, Intel Xeon).", "CCSD(T) of a molecule or a capped cluster in a triple-zeta basis, with MP2 in a quadruple-zeta one, in PySCF, in which at least one calculation stopped for want of memory, 2 runs (26 atoms): 84 to 87 s each on 16 vCPUs (Intel Xeon).", "CCSD(T) of a molecule or a capped cluster in a triple-zeta basis, with MP2 in a quadruple-zeta one, in PySCF, 2 runs (26 atoms): 1,057 to 1,568 s each on 32 vCPUs (AMD EPYC, Intel Xeon)."]}